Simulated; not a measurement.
{"formula": "NaSrLaH6", "space_group": "P3", "property": "spin–orbit splittings at the band edges", "method": {"name": "r²SCAN with spin–orbit coupling", "program": "dft", "known_error": "In our tests on 11 semiconductors with no atom heavier than tellurium, r²SCAN's split-off energies were typically 5% under the measured ones (in Carrier and Wei, arXiv:cond-mat/0403409), while its gaps are usually too narrow, and its spin splittings have had only one test against measurement (Sakano et al., arXiv:1205.3005)."}, "notes": ["The bands, and so the gap, were made self-consistent with spin–orbit coupling, with no atom moved.", "Coordinates of k are in the reciprocal axes of the conventional cell.", "The remaining notes are on the crystal's structure and ground state.", "The gap in r²SCAN is typically 20 to 30% too narrow, by our tests."], "values": {"r²SCAN_gap_without_the_coupling_eV": 3.47, "r²SCAN_gap_with_the_coupling_eV": 3.43, "valence_top_at": "Γ", "conduction_bottom_at": "near k = (0.32, 0.33, 0.31)", "valence_spin_splitting_meV": 0, "valence_spin_splitting_coefficient_α_eV_Å": "under 0.05", "conduction_spin_splitting_meV": 16}, "structure": {"cell": {"a": 6.122, "c": 3.852}, "sites": [["Na", "1a", 0, 0, 0], ["Sr", "1b", "1/3", "2/3", 0.1914], ["La", "1c", "2/3", "1/3", 0.6748], ["H", "3d", 0.0752, 0.7002, 0.6902], ["H", "3d", 0.4103, 0.1057, 0.1724]], "relaxed_in": "r²SCAN", "starting_structure": "a calculated one, made by putting other elements into a structure from the Materials Project or the Crystallography Open Database and relaxing it with the learned potential PET-OMat"}, "ground_state": {"method": "r²SCAN", "program": "dft", "energy_above_hull_meV_per_atom": 10, "magnetic_order": "none"}, "notes_on_the_results": {"notes": ["Without the coupling, neither edge is a threefold level that lies clear of the other bands, so no split-off energy is given.", "Spins at the valence edge: the band's two branches lie within 1 meV of each other. Near Γ they have no splitting that is linear in k, or one with a coefficient under 0.05 eV Å. The fit gives about 0.015, which is too small to be resolved here.", "Spins at the conduction edge: the band's two branches lie 16 meV apart. The edge is a valley away from the k-points at which time reversal makes them meet, so it has no linear coefficient."]}, "run_times": {"this_property": ["r²SCAN+SOC single point with band energies (9 atoms, 72 k-points, with a search for the band edges over many further k-points): 11 s on 16 vCPUs (Intel Xeon)."]}}